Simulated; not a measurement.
{"series": "Core levels after a step on amorphous HfO₂ with 6.7 OH per nm²: first HfL₄ binds at O–H and loses L as HL; and in this step H₂O replaces the grafted group's L with OH, releasing HL", "what_changes": "the ligand L", "about": "These values are gathered from the members' own records, and the series may have further members that aren't given here. A pair of members is compared in the methods that have both. The methods disagree on it if two put it in opposite orders, each by more than any stated margin, and it's otherwise too close to tell if one is within that margin. Signs are counted likewise. A percentage is null where the mean size is within the margin. Agreement between methods doesn't show that they're right.", "quantities": [{"quantity": "Hf 4f7/2 binding energy from the clean face's vacuum level, in eV", "methods_and_checks": ["Plane-wave PAW DFT in VASP 6.6.1, as the difference of total energies with and without a core hole, corrected on a surface for the hole's periodic images. Each functional takes the same structure, which r²SCAN+rVV10 in our DFT code relaxed, mostly from a learned potential's proposal. Each element's binding energies are tied to one measured line, so the functionals' agreement on their size shows little, and it's their changes between members that test them. The runs have a frozen core, and on our test molecules r²SCAN's 2p shifts of Al, Si, P and S were on average 6 to 7% larger than all-electron PySCF's, by up to 0.6 eV, and some metals' were off by as large a share or more. A small shift whose initial- and final-state parts nearly cancel can be off by a larger one. A member with unlike atoms of an element gives the sort that its note names. Unless the quantity names an element, that atom can be of another element from one member to the next, as the one that binds comes first. Outside metals each face has its own zero, its vacuum level, so a change of binding energy between faces includes that of their potentials, and spectra wouldn't show it as it stands. Members can differ in their site and coverage, and their own records have the known errors."], "members": [{"member": "Cl", "note": "4f7/2 of Hf in Cl2HHfO, bonded to O and 2 Cl, and to 2 O of the surface; its sort is unchecked against measurements", "r²SCAN": 21.27, "HSE06": 21.27, "PBEsol": 20.89}, {"member": "NEtMe", "note": "4f7/2 of Hf in C6H17HfN2O, bonded to O and 2 N, and to 3 O of the surface; its sort is unchecked against measurements", "r²SCAN": 19.92, "HSE06": 19.9, "PBEsol": 19.58}, {"member": "NMe₂", "note": "4f7/2 of Hf in C4H13HfN2O, bonded to 2 N and O, and to 2 O of the surface; its sort is unchecked against measurements", "r²SCAN": 20.3, "HSE06": 20.3, "PBEsol": 19.98}], "agreement": {"margin": 0.1, "all methods": {"on_each_member's_sign": {"agree": 3, "disagree": 0}, "on_each_pair's_order": {"agree": 3, "disagree": 0}}, "HSE06 against r²SCAN": {"on_each_member's_sign": {"agree": 3, "disagree": 0}, "on_each_pair's_order": {"agree": 3, "disagree": 0}, "mean_difference": -0.00667, "mean_absolute_difference_as_percent_of_the_mean_size": 0.0, "mean_absolute_difference_in_changes_between_members_as_percent_of_their_mean_size": 1.5}, "PBEsol against r²SCAN": {"on_each_member's_sign": {"agree": 3, "disagree": 0}, "on_each_pair's_order": {"agree": 3, "disagree": 0}, "mean_difference": -0.347, "mean_absolute_difference_as_percent_of_the_mean_size": 1.7, "mean_absolute_difference_in_changes_between_members_as_percent_of_their_mean_size": 4.4}}}, {"quantity": "O 1s binding energy from the clean face's vacuum level, in eV", "methods_and_checks": ["Plane-wave PAW DFT in VASP 6.6.1, as the difference of total energies with and without a core hole, corrected on a surface for the hole's periodic images. Each functional takes the same structure, which r²SCAN+rVV10 in our DFT code relaxed, mostly from a learned potential's proposal. Each element's binding energies are tied to one measured line, so the functionals' agreement on their size shows little, and it's their changes between members that test them. The runs have a frozen core, and on our test molecules r²SCAN's 2p shifts of Al, Si, P and S were on average 6 to 7% larger than all-electron PySCF's, by up to 0.6 eV, and some metals' were off by as large a share or more. A small shift whose initial- and final-state parts nearly cancel can be off by a larger one. A member with unlike atoms of an element gives the sort that its note names. Unless the quantity names an element, that atom can be of another element from one member to the next, as the one that binds comes first. Outside metals each face has its own zero, its vacuum level, so a change of binding energy between faces includes that of their potentials, and spectra wouldn't show it as it stands. Members can differ in their site and coverage, and their own records have the known errors."], "members": [{"member": "Cl", "note": "1s of O in Cl2HHfO, bonded to H and Hf, and to Hf of the surface; its sort is unchecked against measurements", "r²SCAN": 536.48, "HSE06": 536.5, "PBEsol": 536.46}, {"member": "NEtMe", "note": "1s of O in C6H17HfN2O, bonded to H and Hf; its sort is unchecked against measurements", "r²SCAN": 535.22, "HSE06": 535.17, "PBEsol": 535.23}, {"member": "NMe₂", "note": "1s of O in C4H13HfN2O, bonded to H and Hf; its sort is unchecked against measurements", "r²SCAN": 536.04, "HSE06": 536.03, "PBEsol": 536.09}], "agreement": {"margin": 0.1, "all methods": {"on_each_member's_sign": {"agree": 3, "disagree": 0}, "on_each_pair's_order": {"agree": 3, "disagree": 0}}, "HSE06 against r²SCAN": {"on_each_member's_sign": {"agree": 3, "disagree": 0}, "on_each_pair's_order": {"agree": 3, "disagree": 0}, "mean_difference": -0.0133, "mean_absolute_difference_as_percent_of_the_mean_size": 0.0, "mean_absolute_difference_in_changes_between_members_as_percent_of_their_mean_size": 5.6}, "PBEsol against r²SCAN": {"on_each_member's_sign": {"agree": 3, "disagree": 0}, "on_each_pair's_order": {"agree": 3, "disagree": 0}, "mean_difference": 0.0133, "mean_absolute_difference_as_percent_of_the_mean_size": 0.0, "mean_absolute_difference_in_changes_between_members_as_percent_of_their_mean_size": 5.6}}}, {"quantity": "shift from the substrate's own line, of a surface atom that the species has changed, in eV", "methods_and_checks": ["Plane-wave PAW DFT in VASP 6.6.1, as the difference of total energies with and without a core hole, corrected on a surface for the hole's periodic images. Each functional takes the same structure, which r²SCAN+rVV10 in our DFT code relaxed, mostly from a learned potential's proposal. Each element's binding energies are tied to one measured line, so the functionals' agreement on their size shows little, and it's their changes between members that test them. The runs have a frozen core, and on our test molecules r²SCAN's 2p shifts of Al, Si, P and S were on average 6 to 7% larger than all-electron PySCF's, by up to 0.6 eV, and some metals' were off by as large a share or more. A small shift whose initial- and final-state parts nearly cancel can be off by a larger one. A member with unlike atoms of an element gives the sort that its note names. Unless the quantity names an element, that atom can be of another element from one member to the next, as the one that binds comes first. Outside metals each face has its own zero, its vacuum level, so a change of binding energy between faces includes that of their potentials, and spectra wouldn't show it as it stands. Members can differ in their site and coverage, and their own records have the known errors."], "members": [{"member": "Cl", "note": "1s of surface O bonded to Hf, and to Hf of the species; its sort is unchecked against measurements", "r²SCAN": 0.33, "HSE06": 0.32, "PBEsol": 0.28}, {"member": "NEtMe", "note": "1s of surface O bonded to 2 Hf, and to Hf of the species; its sort is unchecked against measurements", "r²SCAN": 0.12, "HSE06": 0.13, "PBEsol": 0.07}, {"member": "NMe₂", "note": "1s of surface O bonded to Hf, and to Hf of the species; its sort is unchecked against measurements", "r²SCAN": 0.1, "HSE06": 0.09, "PBEsol": 0.08}], "agreement": {"margin": 0.1, "all methods": {"on_each_member's_sign": {"agree": 1, "disagree": 0, "too_close_to_tell": 2}, "on_each_pair's_order": {"agree": 2, "disagree": 0, "too_close_to_tell": 1}}, "HSE06 against r²SCAN": {"on_each_member's_sign": {"agree": 2, "disagree": 0, "too_close_to_tell": 1}, "on_each_pair's_order": {"agree": 2, "disagree": 0, "too_close_to_tell": 1}, "mean_difference": -0.00333, "mean_absolute_difference_as_percent_of_the_mean_size": 5.5, "mean_absolute_difference_in_changes_between_members_as_percent_of_their_mean_size": 8.7}, "PBEsol against r²SCAN": {"on_each_member's_sign": {"agree": 1, "disagree": 0, "too_close_to_tell": 2}, "on_each_pair's_order": {"agree": 2, "disagree": 0, "too_close_to_tell": 1}, "mean_difference": -0.04, "mean_absolute_difference_as_percent_of_the_mean_size": 21.8, "mean_absolute_difference_in_changes_between_members_as_percent_of_their_mean_size": 13.0}}}, {"quantity": "N 1s binding energy from the clean face's vacuum level, in eV", "methods_and_checks": ["Plane-wave PAW DFT in VASP 6.6.1, as the difference of total energies with and without a core hole, corrected on a surface for the hole's periodic images. Each functional takes the same structure, which r²SCAN+rVV10 in our DFT code relaxed, mostly from a learned potential's proposal. Each element's binding energies are tied to one measured line, so the functionals' agreement on their size shows little, and it's their changes between members that test them. The runs have a frozen core, and on our test molecules r²SCAN's 2p shifts of Al, Si, P and S were on average 6 to 7% larger than all-electron PySCF's, by up to 0.6 eV, and some metals' were off by as large a share or more. A small shift whose initial- and final-state parts nearly cancel can be off by a larger one. A member with unlike atoms of an element gives the sort that its note names. Unless the quantity names an element, that atom can be of another element from one member to the next, as the one that binds comes first. Outside metals each face has its own zero, its vacuum level, so a change of binding energy between faces includes that of their potentials, and spectra wouldn't show it as it stands. Members can differ in their site and coverage, and their own records have the known errors."], "members": [{"member": "NEtMe", "note": "1s of N in C6H17HfN2O, bonded to 2 C and Hf; its sort is unchecked against measurements", "r²SCAN": 401.69, "HSE06": 401.74, "PBEsol": 401.84}, {"member": "NMe₂", "note": "1s of N in C4H13HfN2O, bonded to 2 C and Hf, and to Hf of the surface; its sort is unchecked against measurements", "r²SCAN": 402.52, "HSE06": 402.62, "PBEsol": 402.66}], "agreement": {"margin": 0.1, "all methods": {"on_each_member's_sign": {"agree": 2, "disagree": 0}, "on_each_pair's_order": {"agree": 1, "disagree": 0}}, "HSE06 against r²SCAN": {"on_each_member's_sign": {"agree": 2, "disagree": 0}, "on_each_pair's_order": {"agree": 1, "disagree": 0}, "mean_difference": 0.075, "mean_absolute_difference_as_percent_of_the_mean_size": 0.0, "mean_absolute_difference_in_changes_between_members_as_percent_of_their_mean_size": 6.0}, "PBEsol against r²SCAN": {"on_each_member's_sign": {"agree": 2, "disagree": 0}, "on_each_pair's_order": {"agree": 1, "disagree": 0}, "mean_difference": 0.145, "mean_absolute_difference_as_percent_of_the_mean_size": 0.0, "mean_absolute_difference_in_changes_between_members_as_percent_of_their_mean_size": 1.2}}}, {"quantity": "C 1s binding energy from the clean face's vacuum level, in eV", "methods_and_checks": ["Plane-wave PAW DFT in VASP 6.6.1, as the difference of total energies with and without a core hole, corrected on a surface for the hole's periodic images. Each functional takes the same structure, which r²SCAN+rVV10 in our DFT code relaxed, mostly from a learned potential's proposal. Each element's binding energies are tied to one measured line, so the functionals' agreement on their size shows little, and it's their changes between members that test them. The runs have a frozen core, and on our test molecules r²SCAN's 2p shifts of Al, Si, P and S were on average 6 to 7% larger than all-electron PySCF's, by up to 0.6 eV, and some metals' were off by as large a share or more. A small shift whose initial- and final-state parts nearly cancel can be off by a larger one. A member with unlike atoms of an element gives the sort that its note names. Unless the quantity names an element, that atom can be of another element from one member to the next, as the one that binds comes first. Outside metals each face has its own zero, its vacuum level, so a change of binding energy between faces includes that of their potentials, and spectra wouldn't show it as it stands. Members can differ in their site and coverage, and their own records have the known errors."], "members": [{"member": "NEtMe", "note": "1s of C in C6H17HfN2O, bonded to 2 H, N and C; the mean of 1 at 289.74 and 1 at 289.63 in r²SCAN; its sort is unchecked against measurements", "r²SCAN": 289.68, "HSE06": 289.73, "PBEsol": 289.66}, {"member": "NMe₂", "note": "1s of C in C4H13HfN2O, bonded to 3 H and N; its sort is unchecked against measurements", "r²SCAN": 290.0, "HSE06": 290.05, "PBEsol": 289.92}], "agreement": {"margin": 0.1, "all methods": {"on_each_member's_sign": {"agree": 2, "disagree": 0}, "on_each_pair's_order": {"agree": 1, "disagree": 0}}, "HSE06 against r²SCAN": {"on_each_member's_sign": {"agree": 2, "disagree": 0}, "on_each_pair's_order": {"agree": 1, "disagree": 0}, "mean_difference": 0.05, "mean_absolute_difference_as_percent_of_the_mean_size": 0.0, "mean_absolute_difference_in_changes_between_members_as_percent_of_their_mean_size": 0.0}, "PBEsol against r²SCAN": {"on_each_member's_sign": {"agree": 2, "disagree": 0}, "on_each_pair's_order": {"agree": 1, "disagree": 0}, "mean_difference": -0.05, "mean_absolute_difference_as_percent_of_the_mean_size": 0.0, "mean_absolute_difference_in_changes_between_members_as_percent_of_their_mean_size": 18.8}}}]}